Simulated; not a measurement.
{"formula": "CaAl2", "space_group": "Fd-3m", "property": "the elastic constants, and the bulk, shear and Young's moduli", "method": {"name": "small strains, starting from the crystal as relaxed in LAK", "program": "VASP 6.6.1", "run_in": "LAK", "as_run": ["VASP strained the relaxed crystal, in LAK."], "in_general": "The cell is strained slightly along each independent direction, its atoms are relaxed, and the elastic constants are read from the stresses, in the ground state's own method and magnetic order. The moduli are Hill's means for a dense polycrystal at 0 K. They say how a perfect crystal gives at first, and nothing of when it yields or breaks. Our DFT code, VASP or ABINIT gives the forces and stresses, and our own scripts fit the constants to them. Outside our DFT code they also relax the atoms, and they correct VASP's stress for its cutoff."}, "notes": ["VASP strained the relaxed crystal, in LAK."], "structure": {"origin_choice": 2, "cell": {"a": 7.964}, "sites": [["Ca", "8a", 0.125, 0.125, 0.125], ["Al", "16d", 0.5, 0.5, 0.5]], "relaxed_in": "LAK", "starting_structure": "a measured one from the Crystallography Open Database"}, "values": {"bulk_modulus_in_GPa": 66, "shear_modulus_in_GPa": 48, "Young's_modulus_in_GPa": 117}, "notes_on_the_results": {"notes": ["Elastic constants in GPa (atoms relaxed under strains of about 2%): C₁₁ = 134, C₁₂ = 32.1, C₄₄ = 46.9.", "A polycrystal, by Hill's mean: bulk modulus 66.1 GPa, shear modulus 48.5 GPa, Young's modulus 117 GPa, Poisson's ratio 0.21."]}, "run_times": {"this_calculation": ["The learned potential PET-OMat, finite-difference Hessian to precondition DFT's relaxation, 2 runs (6 atoms): 10 s each on 4 vCPUs (AMD EPYC).", "VASP, LAK relaxation in a fixed cell for the elastic constants, 2 runs (6 atoms, 12×12×12 k-mesh): 2.2 min (1 step) and 2.8 min (2 steps) on 16 vCPUs (AMD EPYC).", "Together these used 81 vCPU-minutes."]}}